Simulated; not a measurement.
{"formula": "Ag2Al2SeS3", "space_group": "C2", "property": "thermal expansion", "method": {"name": "the quasi-harmonic approximation to first order (Grüneisen's relation), by finite displacements in r²SCAN", "program": "The DFT code for the forces and stresses, with our own scripts for the phonons and their sums", "known_error": "In our test of r²SCAN on 31 insulators without moments, mostly simple and all bonded in three dimensions, which left out unsettled results, the mean coefficient near 300 K was typically 9% from the measured one, and nine in ten were within 20%."}, "notes": ["Wavevectors q are in the reciprocal axes of the conventional cell.", "The remaining notes are on the crystal's structure and ground state.", "r²SCAN puts Cu's and Ag's filled d levels too high, so such a compound's gap is typically 0.6 to 1.1 eV too narrow, and can close."], "structure": {"cell": {"a": 11.923, "b": 5.751, "c": 5.847, "beta": 118.53}, "sites": [["Ag", "4c", 0.1339, 0, 0.871], ["Al", "4c", 0.127, 0.5177, 0.3822], ["Se", "2a", 0, 0.2957, 0], ["S", "2b", 0, 0.7198, 0.5], ["S", "4c", 0.2508, 0.267, 0.7026]], "relaxed_in": "r²SCAN", "starting_structure": "a calculated one from the Open Quantum Materials Database"}, "values": {"mean_linear_expansion_at_300_K_1e-6_per_K": null}, "ground_state": {"method": "r²SCAN", "program": "dft", "energy_above_hull_meV_per_atom": 3, "magnetic_order": "none"}, "notes_on_the_results": {"notes": ["The expansion isn't settled, since its modes vary too much over the zone: a set of wavevectors and a finer one give mean linear coefficients of 6.7 and 6.4 × 10⁻⁶/K, and differ by up to 1.9 in one direction. The numbers that follow may be far off, and aren't counted as results. The phonons are frozen waves at 4 special wavevectors, in supercells of up to 16 atoms, with the crystal pulled and pushed by up to 0.8%. As a check, a set that samples the zone more coarsely (2 special wavevectors, in supercells of up to 16 atoms) gives a mean coefficient of 6.7 × 10⁻⁶/K and a mean Grüneisen parameter of 0.78, both at 300 K. In one direction the two sets' coefficients differ by up to 1.9 × 10⁻⁶/K. Both sets were chosen by the learned potentials PET-OMAD and PET-MAD, which give 7.4 and 7.8 × 10⁻⁶/K for the mean coefficient at 300 K, on structures that the potentials relaxed and DFT didn't.", "At 300 K the mean linear coefficient is 6.4 × 10⁻⁶/K: −2.0 along a, 10.6 along b and 15.3 along c. The mean coefficient is 5.3 at 200 K, 6.9 at 400 K, 7.2 at 500 K, 7.4 at 700 K and 7.6 at 1000 K, and averages 7.3 from 300 to 1000 K. By 1300 K its length in one direction has changed by over 1.7%, beyond which this first-order theory isn't trusted. At face value, and if the crystal stays solid, it gives 7.6 at 1300 K. The modes and the stiffness are kept as at 0 K, so above 300 K a real crystal's coefficient usually rises further than these do. At 100 K these wavevectors give 2.5, which may be far off, since they stand poorly for the lowest modes.", "At 300 K the coefficient is the mean Grüneisen parameter, 0.75, times the heat capacity, 1.67 J/(K cm³), over three times the bulk modulus, 65.2 GPa by Reuss's bound, all at the volume that zero-point motion gives at 0 K. The first two multiply to the thermal pressure coefficient, by which the pressure rises at fixed volume: 1.26 MPa/K. The full quasi-harmonic approximation, which lets the crystal soften as it swells and here, as a simplification, takes each frequency as a straight line in the strain, gives 6.7 × 10⁻⁶/K, and in insulators tends to overshoot.", "The lowest third of the modes, at 64 cm⁻¹ on average and with 66% of their kinetic energy on Ag, have a Grüneisen parameter of −0.08, and add −0.3 × 10⁻⁶/K to the mean coefficient. For the middle third (188 cm⁻¹, 57% on S) those are 1.28 and 3.8, and for the highest (390 cm⁻¹, 50% on Al) 1.20 and 2.9. In the coarser set of wavevectors the parameters differ from these by up to 0.05, and the frequencies by up to 1%.", "Modes with a negative Grüneisen parameter, which stiffen as the crystal swells, take 1.6 × 10⁻⁶/K from the mean coefficient, which is 20% of what the rest adds. In the coarser set that share is 17%. They lie at 36 cm⁻¹ on average, with 76% of their kinetic energy on Ag.", "In so low a symmetry the expansion's principal directions needn't be the cell's axes. The three principal coefficients are −6.6, 10.6 and 15.3 × 10⁻⁶/K at 300 K. The lowest lies at 27° to a, 90° to b and 89° to c, and the highest at 63° to a, 90° to b and 1° to c. At that rate β changes by +0.48° for each 1000 K.", "Zero-point motion changes the static crystal's volume by +0.50%, and warming to 300 K by a further +0.32%, which makes 22.20 Å³ per atom. That takes the bulk modulus from the static crystal's 66.6 GPa to 64.3. The heat capacity at 300 K is 22.2 J/(K·mol of atoms) at constant volume, and 22.3 at constant pressure.", "The calculated modes' frequencies follow, in cm⁻¹ at the volume of 0 K, with each one's Grüneisen parameter under an even pressure in brackets. At the zone-boundary point q = (1, 0, 0), which stands for 25.0% of the zone: 32 (−3.39), 38 (−1.99), 48 (0.32), 51 (0.39), 54 (0.64), 57 (0.96), 108 (−0.29), 129 (0.03), 144 (1.16), 145 (1.43), 177 (0.51), 180 (0.96), 196 (1.85), 205 (2.06), 219 (1.32), 223 (1.65), 286 (1.09), 294 (1.28), 369 (1.39), 417 (1.03), 430 (1.44), 438 (1.07), 449 (1.18), 457 (1.03). At q = (1, 0, 1/2), which stands for 25.0% of the zone: 31 (−3.39), 40 (−0.57), 50 (0.49), 55 (0.02), 62 (1.10), 71 (1.56), 89 (0.94), 117 (1.57), 140 (1.77), 152 (−0.03), 185 (0.99), 188 (0.67), 189 (1.82), 197 (1.03), 231 (1.55), 231 (1.35), 280 (1.26), 294 (1.16), 382 (1.21), 387 (1.33), 427 (1.13), 433 (1.42), 453 (1.21), 454 (1.03). At q = (1/2, 1/2, 0), which stands for 25.0% of the zone: 34 (−2.75), 39 (−0.70), 46 (−0.16), 57 (0.54), 63 (1.61), 70 (1.05), 98 (0.80), 116 (1.06), 136 (1.34), 152 (0.70), 164 (0.74), 177 (1.55), 194 (1.39), 221 (1.34), 226 (1.55), 238 (1.17), 270 (1.13), 303 (1.09), 376 (1.34), 398 (1.14), 424 (1.21), 433 (1.39), 451 (1.17), 453 (1.11). At q = (1/2, 1/2, 1/2), which stands for 25.0% of the zone: 36 (−1.55), 40 (−0.89), 45 (−0.51), 49 (−0.24), 53 (0.59), 53 (0.25), 102 (0.10), 121 (0.01), 136 (1.13), 145 (1.87), 166 (1.09), 188 (1.56), 198 (1.61), 211 (1.59), 224 (1.50), 235 (0.95), 288 (1.17), 299 (0.94), 373 (1.33), 408 (1.12), 431 (1.28), 433 (1.25), 441 (1.24), 446 (1.17).", "In DFT the crystal has no imaginary mode at the wavevectors that were calculated for these numbers, near the volume that zero-point motion gives it. It is stable throughout the zone in the learned potentials PET-OMAD, PET-MAD and PET-OMat, on structures that the potentials relaxed and DFT didn't. Left out are defects, melting and other changes of phase, and any anharmonicity beyond the modes' shift with strain.", "A separate calculation of its harmonic spectrum, by frozen waves, found no imaginary mode at its own wavevectors."]}, "run_times": {"this_property": ["The learned potential PET-OMAD, relaxation, and quasi-harmonic phonons in supercells (8-atom unit cell): 59 s on 4 vCPUs (Intel Xeon).", "The learned potential PET-MAD, relaxation, and quasi-harmonic phonons in supercells (8-atom unit cell): 71 s on 4 vCPUs (Intel Xeon).", "The learned potential PET-OMat, relaxation, and quasi-harmonic phonons in supercells (8-atom unit cell): 57 s on 4 vCPUs (Intel Xeon).", "r²SCAN single point (8 atoms, 128 k-points): 20 s on 4 vCPUs (AMD EPYC).", "r²SCAN single point, 51 runs (8 atoms, 128 k-points): 13 to 26 s each on 4 vCPUs (AMD EPYC), summing to 15 min.", "r²SCAN single point, 696 runs (16 atoms): from 8 s to 28 s (both of those: 64 k-points) on 16 vCPUs, summing to 3.0 h.", "Together these used 49 vCPU-hours."]}}